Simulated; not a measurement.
{"formula": "LiSr2CeSe4", "space_group": "P2/m", "property": "magnetic ground state among collinear orders", "method": {"name": "r²SCAN+rVV10", "program": "dft", "known_error": "On compounds of Ce, Yb and the actinides in our tests, it told rightly whether a magnet has a net moment or is an antiferromagnet in 29 of 41, and gave moments to 30 of 43 that have no magnetic order. Its competing phases and elements may have used any of our builds. Put on one zero, their energies agreed within 0.13 meV per atom in nine of ten, but about one magnetic run in fifty ended in another state."}, "notes": ["The moments are spins alone, and a site's is that within a sphere whose radius is about 0.4 of its atom's shortest bond.", "r²SCAN leaves the 4f electron of trivalent Ce at the Fermi level, which can make an insulator a metal. A partly filled 4f shell has several states in r²SCAN, and a calculation can end in one that is up to 0.1 eV per atom above the lowest.", "Beside the open 4f shell of trivalent Ce, Eu or Yb, the gap in r²SCAN+rVV10 usually opens at the 4f levels, and was 4 to 8 times too narrow in our tests on five oxides.", "The moment on Ce is the spin alone, without the orbital moment, which opposes the spin and is usually larger."], "caution": "Some of these results are doubtful; see the notes after them.", "values": {"magnetic_order": "antiferromagnetic", "kind_of_order_is_decided_in_this_method": false, "net_moment_μB_per_formula_unit": 0.0, "site_moments_μB": {"Ce": [1.01, -1.01]}, "list_of_orders_from_another_structure_or_filling": null}, "structure": {"cell": {"a": 7.357, "b": 4.334, "c": 7.426, "beta": 108.96}, "sites": [["Li", "1a", 0, 0, 0], ["Sr", "1f", 0, 0.5, 0.5], ["Sr", "1g", 0.5, 0, 0.5], ["Ce", "1e", 0.5, 0.5, 0], ["Se", "2m", 0.2514, 0, 0.7647], ["Se", "2n", 0.2482, 0.5, 0.237]], "relaxed_in": "r²SCAN+rVV10", "starting_structure": "a calculated one from the Alexandria database"}, "ground_state": {"method": "r²SCAN+rVV10", "program": "dft", "energy_above_hull_meV_per_atom": 50}, "notes_on_the_results": {"notes": ["The magnetic order is undecided, since the lowest states are too close to rank with confidence. One of them has a net moment of 1.0 μB per formula unit, and the values are for another. Spins are parallel out to 7.36 Å, and opposed in all of the Ce–Ce pairs at 7.43 Å and in none at 8.54 Å. The spins form alternating (001) layers, 7.0 Å apart.", "This is the lowest state found from nine collinear starts. The comparison of the orders puts this state within 0.1 meV per Ce of parallel spins.", "Parallel spins gain 63 meV per Ce in a state that another run of the search reached, and that their final run lacks. The comparison of the orders is with that run. So the difference isn't counted as a coupling of the spins, and parallel ones may lie lower still. Much of that gain may come from another filling of the f orbitals."]}}